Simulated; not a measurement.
{"formula": "PdPtZn", "space_group": "Pm", "property": "relaxed structure and formation energy", "method": {"name": "r²SCAN", "program": "our DFT code", "known_error": "On alloys and other crystals with few anions or none in our tests, it missed measured formation enthalpies by 0.05 eV per atom and volumes by 1.5% on average. Its competing phases and elements may have used any of our builds. Put on one zero, their energies agreed within 0.13 meV per atom in nine of ten, but about one magnetic run in fifty ended in another state."}, "notes": ["A learned potential took the relaxation's first steps, and DFT finished it. No distortion of lower symmetry was looked for, except any that an order of spins or orbitals brings, so the crystal may be unstable against one.", "The values with spin–orbit coupling rest on a further run, with no atom moved. All the others leave it out. In our tests on six compounds, our DFT code and VASP differed by 0.01 eV per atom on average in the coupling's effect on the formation energy.", "The hull is built from a list of measured and predicted phases of these elements, in the same method. Most of those were relaxed by a learned potential and then loosely by DFT, which in a few left the potential's cell as it was.", "In our tests the cohesive energies of 22 transition metals missed by 0.4 eV per atom on average, and a compound carries its elements' errors in proportion.", "The states at the Fermi level are averaged over about 0.1 eV.", "A label such as Pd1 counts that element's sites, in the structure's order.", "The formation energy is relative to fcc Pd (ferromagnetic in r²SCAN, unlike the real metal; the moments lower that metal by about 10 meV per Pd atom), fcc Pt and hcp Zn.", "Our list of phases has no other structure of this formula, so none was compared."], "structure": {"cell": {"a": 4.604, "b": 2.826, "c": 6.703, "beta": 97.36}, "sites": [["Pd", "1a", 0, 0, 0], ["Pd", "1a", 0.2793, 0, 0.6509], ["Pt", "1a", 0.5608, 0, 0.2964], ["Pt", "1b", 0.7794, 0.5, 0.6487], ["Zn", "1b", 0.0704, 0.5, 0.3274], ["Zn", "1b", 0.4922, 0.5, 0.9698]], "relaxed_in": "r²SCAN", "before_relaxation": {"source": "a calculated one from the Alexandria database", "space_group": "Pm", "cell": {"a": 4.673, "b": 2.841, "c": 6.774, "beta": 97.45}, "sites": [["Pd", "1a", 0, 0, 0], ["Pd", "1a", 0.2785, 0, 0.6512], ["Pt", "1a", 0.5599, 0, 0.2981], ["Pt", "1b", 0.7787, 0.5, 0.6491], ["Zn", "1b", 0.069, 0.5, 0.3285], ["Zn", "1b", 0.4924, 0.5, 0.9699]]}}, "values": {"formation_energy_eV_per_atom": -0.459, "energy_above_hull_meV_per_atom": 8, "cohesive_energy_eV_per_atom": 4.21, "band_gap_eV": 0.0, "states_at_fermi_level_per_eV_per_atom": 0.39, "unenhanced_sommerfeld_coefficient_mJ_per_K2_per_mol_of_atoms": 0.93, "density_g_per_cm3": 14.09, "volume_Å3_per_atom": 14.41, "magnetic_order": "none", "formation_energy_with_spin_orbit_eV_per_atom": -0.446, "band_gap_with_spin_orbit_eV": 0.0, "states_at_fermi_level_with_spin_orbit_per_eV_per_atom": 0.41, "dimensions_of_bonding": 3, "is_polar": true, "nearest_neighbours_Å": {"Pt–Zn": 2.59, "Pd–Zn": 2.6}, "neighbours": {"Pd1": "6 Zn (2 at 2.60, 2 at 2.70 and 2 at 2.72 Å), 3 Pd (1 at 2.81 and 2 at 2.83 Å) and 4 Pt (2 at 2.82, 1 at 3.01 and 1 at 3.05 Å)", "Pd2": "4 Zn (2 at 2.64 and 2 at 2.66 Å), 5 Pt (4 at 2.70 and 1 at 2.85 Å) and 3 Pd (1 at 2.81 and 2 at 2.83 Å) [cuboctahedron]", "Pt1": "6 Zn (2 at 2.59, 2 at 2.69 and 2 at 2.72 Å), 4 Pt (2 at 2.82 and 2 at 2.83 Å) and 3 Pd (1 at 2.85, 1 at 3.01 and 1 at 3.05 Å)", "Pt2": "2 Zn at 2.67 and 2.68 Å, 6 Pd (4 at 2.70 and 2 at 2.82 Å) and 4 Pt (2 at 2.82 and 2 at 2.83 Å) [cuboctahedron]", "Zn1": "4 Pd (2 at 2.60 and 2 at 2.66 Å), 5 Pt (1 at 2.68, 2 at 2.69 and 2 at 2.72 Å) and 2 Zn at 2.83 Å", "Zn2": "3 Pt (2 at 2.59 and 1 at 2.67 Å), 6 Pd (2 at 2.64, 2 at 2.70 and 2 at 2.72 Å) and 2 Zn at 2.83 Å"}, "lowest_mixture_of_other_formulas": [{"formula": "Pd2Zn", "space_group": "Pnma", "share_of_atoms": 0.467, "formation_energy_eV_per_atom": -0.48, "structure_is_from": "the Materials Project"}, {"formula": "Pt3Zn", "space_group": "Pm-3m", "share_of_atoms": 0.267, "formation_energy_eV_per_atom": -0.364, "structure_is_from": "the Materials Project"}, {"formula": "PdPt6Zn5", "space_group": "Immm", "share_of_atoms": 0.267, "formation_energy_eV_per_atom": -0.547, "structure_is_from": "Alexandria"}], "energy_above_that_mixture_meV_per_atom": 8}, "notes_on_the_results": {"notes": ["The relaxed crystal is itself among the listed phases, one from OQMD.", "No lower state came from starting with parallel or opposed spins."]}, "run_times": {"relaxation_and_ground_state": ["The learned potential PET-MAD, first guess at the structure, which DFT may not use (6 atoms): 19 s on 4 vCPUs (AMD EPYC).", "Our DFT code, r²SCAN single point, 9 runs (6 atoms): from 8 s (360 k-points, light settings) to 39 s (972 k-points) on 4 vCPUs (AMD EPYC), summing to 2.9 min.", "Our DFT code, r²SCAN single point, 4 runs (12 atoms, spin-polarised, light settings): from 15 s (192 k-points) to 19 s (180 k-points) on 16 vCPUs (AMD EPYC), summing to 66 s.", "Our DFT code, r²SCAN relaxation, 2 runs (6 atoms): 12 s (440 k-points, 5 steps) and 19 s (972 k-points, 4 steps) on 16 vCPUs (AMD EPYC).", "Our DFT code, r²SCAN single point with band energies (6 atoms, 490 k-points, bands at 638 k-points): 19 s on 16 vCPUs (AMD EPYC).", "Our DFT code, r²SCAN single point with density of states (6 atoms, 252 k-points, 2,016-point k-mesh for the density of states): 11 s on 16 vCPUs (AMD EPYC).", "Our DFT code, r²SCAN+SOC single point with density of states (6 atoms, 252 k-points, 2,016-point k-mesh for the density of states): 37 s on 16 vCPUs (AMD EPYC).", "Together these used 57 vCPU-minutes."]}}